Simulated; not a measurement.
{"formula": "Fe2P", "space_group": "Amm2", "property": "the elastic constants, and the bulk, shear and Young's moduli", "method": {"name": "small strains, starting from the crystal as relaxed in LAK", "program": "VASP 6.6.1", "run_in": "LAK", "as_run": ["VASP strained the relaxed crystal, in LAK."], "in_general": "The cell is strained slightly along each independent direction, its atoms are relaxed, and the elastic constants are read from the stresses, in the ground state's own method and magnetic order. The moduli are Hill's means for a dense polycrystal at 0 K. They say how a perfect crystal gives at first, and nothing of when it yields or breaks. Our DFT code, VASP or ABINIT gives the forces and stresses, and our own scripts fit the constants to them. Outside our DFT code they also relax the atoms, and they correct VASP's stress for its cutoff."}, "notes": ["VASP strained the relaxed crystal, in LAK."], "structure": {"cell": {"a": 3.303, "b": 10.906, "c": 6.224}, "sites": [["Fe", "2a", 0, 0, 0], ["Fe", "2b", 0.5, 0, 0.3229], ["Fe", "4d", 0, 0.1891, 0.3807], ["Fe", "4e", 0.5, 0.1284, 0.7109], ["P", "2a", 0, 0, 0.5957], ["P", "4e", 0.5, 0.1741, 0.0735]], "relaxed_in": "LAK", "starting_structure": "a measured one from the Crystallography Open Database"}, "values": {"bulk_modulus_in_GPa": null, "shear_modulus_in_GPa": null, "Young's_modulus_in_GPa": null}, "notes_on_the_results": {"notes": ["Stiffness: no result. A strained cell's calculation didn't finish."]}, "run_times": {"this_calculation": ["The learned potential PET-OMat, finite-difference Hessian to precondition DFT's relaxation (18 atoms): 11 s on 4 vCPUs (AMD EPYC).", "VASP, LAK relaxation in a fixed cell for the elastic constants, unfinished (18 atoms, 918 k-points, spin-polarised): 10 h on 32 vCPUs (AMD EPYC).", "Together these used 320 vCPU-hours."]}}